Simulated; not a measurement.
{"formula": "Pr4Mg5Ge6", "space_group": "Cmc2_1", "property": "relaxed structure and formation energy", "method": {"name": "r²SCAN", "program": "our DFT code", "known_error": "On compounds of trivalent lanthanides with 4f in the core in our tests, it missed measured volumes by 1.5% and five formation enthalpies by 0.1 eV per atom on average. Its competing phases and elements may have used any of our builds. Put on one zero, their energies agreed within 0.13 meV per atom in nine of ten, but about one magnetic run in fifty ended in another state."}, "notes": ["A learned potential took the relaxation's first steps, and DFT finished it. No distortion of lower symmetry was looked for, except any that an order of spins or orbitals brings, so the crystal may be unstable against one.", "The hull is built from a list of measured and predicted phases of these elements, in the same method. Most of those were relaxed by a learned potential and then loosely by DFT, which in a few left the potential's cell as it was.", "A label such as Pr1 counts that element's sites, in the structure's order.", "The formation energy is relative to double hcp Pr, hcp Mg and diamond Ge.", "Our list of phases has no other structure of this formula, so none was compared.", "Pr is calculated as trivalent, with its 4f electrons held in the core, so their moment and levels are left out. Its PAW file is pslibrary's, regenerated with an added f projector that was set by agreement with VASP.", "Holding 4f in the core leaves false steps in formation energy from one lanthanide to the next. The energy above the hull mostly cancels these steps. A frozen 4f shell overstates the lanthanides' contraction."], "caution": "Some of these results are doubtful; see the notes after them.", "structure": {"cell": {"a": 4.468, "b": 20, "c": 16.076}, "sites": [["Pr", "4a", 0, 0.011, 0], ["Pr", "4a", 0, 0.0322, 0.2619], ["Pr", "4a", 0, 0.1661, 0.8007], ["Pr", "4a", 0, 0.1762, 0.4403], ["Mg", "4a", 0, 0.154, 0.1208], ["Mg", "4a", 0, 0.3014, 0.1181], ["Mg", "4a", 0, 0.3408, 0.7627], ["Mg", "4a", 0, 0.3508, 0.4786], ["Mg", "4a", 0, 0.4408, 0.1674], ["Ge", "4a", 0, 0.1147, 0.6177], ["Ge", "4a", 0, 0.2244, 0.9783], ["Ge", "4a", 0, 0.2301, 0.2619], ["Ge", "4a", 0, 0.429, 0.6241], ["Ge", "4a", 0, 0.4335, 0.8968], ["Ge", "4a", 0, 0.4445, 0.3489]], "relaxed_in": "r²SCAN", "before_relaxation": {"source": "a calculated one from the Materials Project", "space_group": "Cmc2_1", "cell": {"a": 4.485, "b": 20.149, "c": 16.073}, "sites": [["Pr", "4a", 0, 0.0134, 0], ["Pr", "4a", 0, 0.0334, 0.2629], ["Pr", "4a", 0, 0.1646, 0.8012], ["Pr", "4a", 0, 0.1748, 0.4415], ["Mg", "4a", 0, 0.1548, 0.122], ["Mg", "4a", 0, 0.3029, 0.1186], ["Mg", "4a", 0, 0.3399, 0.7659], ["Mg", "4a", 0, 0.3499, 0.4777], ["Mg", "4a", 0, 0.442, 0.1682], ["Ge", "4a", 0, 0.1136, 0.6177], ["Ge", "4a", 0, 0.226, 0.9775], ["Ge", "4a", 0, 0.2323, 0.2642], ["Ge", "4a", 0, 0.4279, 0.6255], ["Ge", "4a", 0, 0.4329, 0.9003], ["Ge", "4a", 0, 0.4446, 0.3496]]}}, "values": {"formation_energy_eV_per_atom": -0.714, "energy_above_hull_meV_per_atom": 0, "band_gap_eV": 0.0, "states_at_fermi_level_per_eV_per_atom": 0.09, "unenhanced_sommerfeld_coefficient_mJ_per_K2_per_mol_of_atoms": 0.21, "density_g_per_cm3": 5.18, "volume_Å3_per_atom": 23.94, "magnetic_order_without_4f_moments": "none", "dimensions_of_bonding": 3, "is_polar": true, "nearest_neighbours_Å": {"Ge–Ge": 2.56, "Mg–Ge": 2.62, "Pr–Ge": 3.05}, "neighbours": {"Pr1": "7 Ge at 3.15 to 3.42 Å, 5 Mg (1 at 3.46, 2 at 3.57 and 2 at 3.77 Å) and 2 Pr at 3.87 and 3.92 Å", "Pr2": "7 Ge (6 at 3.17 to 3.24 and 1 at 3.74 Å), 5 Mg (2 at 3.26, 1 at 3.33 and 2 at 3.38 Å) and 3 Pr (1 at 3.92, 1 at 4.02 and 1 at 4.07 Å) [1 more Ge at 3.96 Å]", "Pr3": "6 Ge at 3.08 to 3.24 Å and 7 Mg at 3.55 to 3.76 Å", "Pr4": "6 Ge at 3.05 to 3.21 Å, 5 Mg (1 at 3.55, 2 at 3.64 and 2 at 3.65 Å) and 1 Pr at 3.87 Å", "Mg1": "4 Ge (1 at 2.69, 1 at 2.73 and 2 at 2.78 Å), 5 Mg (1 at 2.95, 2 at 3.19 and 2 at 3.20 Å) and 2 Pr at 3.33 and 3.46 Å", "Mg2": "4 Ge (2 at 2.72 and 2 at 2.79 Å), 2 Mg at 2.90 and 2.95 Å and 4 Pr (2 at 3.65 and 2 at 3.75 Å)", "Mg3 and Mg4": "4 Ge at 2.65 to 2.84 Å, 2 Mg at 3.19 to 3.20 Å and 5 Pr at 3.38 to 3.64 Å", "Mg5": "4 Ge (2 at 2.62, 1 at 2.70 and 1 at 2.92 Å), 1 Mg at 2.90 Å and 2 Pr at 3.26 Å", "Ge1": "4 Mg (2 at 2.62 and 2 at 2.79 Å) and 4 Pr (3 at 3.10 to 3.15 and 1 at 3.74 Å)", "Ge2 and Ge3": "4 Mg at 2.65 to 2.73 Å and 3 Pr at 3.05 to 3.11 Å", "Ge4": "5 Mg at 2.70 to 2.84 Å and 4 Pr (2 at 3.23 and 2 at 3.24 Å)", "Ge5": "1 Ge at 2.56 Å, 1 Mg at 2.84 Å and 6 Pr (4 at 3.19 and 2 at 3.21 Å)", "Ge6": "1 Ge at 2.56 Å, 2 Mg at 2.80 and 2.92 Å and 6 Pr (2 at 3.17, 2 at 3.24 and 2 at 3.42 Å)"}, "lowest_mixture_of_other_formulas": [{"formula": "Pr5Mg8Ge8", "space_group": "C2/m", "share_of_atoms": 0.764, "formation_energy_eV_per_atom": -0.662, "structure_is_by_analogy": true}, {"formula": "Pr2MgGe3", "space_group": "Pnma", "share_of_atoms": 0.145, "formation_energy_eV_per_atom": -0.771, "structure_is_from": "Alexandria"}, {"formula": "Pr2MgGe2", "space_group": "P4/mbm", "share_of_atoms": 0.091, "formation_energy_eV_per_atom": -0.846, "structure_is_from": "the Materials Project"}], "energy_above_that_mixture_meV_per_atom": -19}, "notes_on_the_results": {"notes": ["The states at the Fermi level are averaged over about 0.1 eV. Its bands overlap so little that this average may be what gives it most of them, so they and the Sommerfeld coefficient are only rough.", "The relaxed crystal is itself among the listed phases, one from the Materials Project, and the Materials Project or the COD lists a sample in its space group.", "No moments survive from a start with parallel spins.", "It has no gap, as the valence and conduction bands overlap, by at least 0.13 eV.", "Its bands, in r²SCAN, touch or overlap only slightly, and that functional can close a real gap."]}, "run_times": {"relaxation_and_ground_state": ["The learned potential PET-OMat, first guess at the structure, which DFT may not use (30 atoms): 9 s on 4 vCPUs (Intel Xeon).", "Our DFT code, r²SCAN single point, 4 runs (30 atoms): from 70 s (81 k-points, light settings) to 2.9 min (144 k-points) on 4 vCPUs, summing to 7.6 min.", "Our DFT code, r²SCAN relaxation (30 atoms, 81 k-points, 6 steps): 2.4 min on 4 vCPUs (AMD EPYC 9R45).", "Our DFT code, r²SCAN single point with band energies (30 atoms, 80 k-points, bands at 90 k-points): 5 s on one H100 GPU.", "Our DFT code, r²SCAN single point with band energies, 2 runs (30 atoms, 80 k-points): 1.9 min (bands at 22 k-points) and 4.9 min (bands at 45 k-points) on 4 vCPUs (Intel Xeon).", "Together these used 68 vCPU-minutes and 5 s of an H100."]}}